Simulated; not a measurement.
{"formula": "FeBr3", "space_group": "R-3", "property": "band gap", "method": {"name": "HSE06, without phonons or spin–orbit coupling", "program": "dft", "known_error": "In our tests on 44 magnetic insulators of 3d metals, HSE06 missed the measured gap, mostly an edge of absorption, by 0.7 eV on average, and was usually too wide."}, "notes": ["Whether the gap is direct is judged in the zone of the magnetic cell, which is twice as large as the crystal's primitive cell and folds its bands.", "The remaining notes are on the crystal's structure and ground state.", "r²SCAN+U+rVV10 can choose the wrong magnetic order, or give one to a crystal that really has none."], "values": {"band_gap_eV": 2.27, "gap_type": "indirect", "least_direct_gap_eV": 2.36, "sizes_of_the_largest_moments_within_atomic_spheres_μB": {"Fe": 4.06, "Br": 0.21}}, "measured": ["Measured: ordered moment 4.9 μB (single crystal, for Fe, 4.8 K, single-crystal neutron diffraction)."], "structure": {"cell": {"a": 6.43, "c": 18.416}, "sites": [["Fe", "6c", 0, 0, 0.1664], ["Br", "18f", 0.0009, 0.3529, 0.4202]], "relaxed_in": "r²SCAN+U+rVV10 (U = 2.5 eV on Fe)", "starting_structure": "a calculated one from the Materials Project"}, "ground_state": {"method": "r²SCAN+U+rVV10", "program": "dft", "energy_above_hull_meV_per_atom": 0, "band_gap_eV": 1.72, "magnetic_order": "antiferromagnetic"}, "run_times": {"this_property": ["HSE06 single point with band energies (16 atoms, 25 k-points, bands at 7 k-points, spin-polarised): 61 s on 16 vCPUs (AMD EPYC)."]}}